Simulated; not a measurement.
{"formula": "Ca(N3)2", "space_group": "Fddd", "property": "point defect", "of": {"defect": "C on N's site", "site": ["N", "16g", 0.125, 0.125, 0.4994]}, "method": {"name": "HSE06 supercell at one k-point, with the atoms held where r²SCAN left them after a search in PBEsol, and corrected for its size", "program": "VASP 6.6.1, with our DFT code for the band gap and the permittivities, and pydefect 0.10.1 for the correction", "known_error": "Only two deep acceptors' levels were checked, which were 0.06 and 0.13 eV deeper than measured; it binds localised holes less deeply than our study in r²SCAN, by up to 2 eV in the widest gaps."}, "notes": ["Only the nearest neighbours are listed, so longer bonds may be left out.", "The remaining notes are on the crystal's structure and ground state.", "r²SCAN makes azides too stable beside N₂. So an azide can seem stable though the real one would release energy by giving off N₂.", "The gap in r²SCAN is typically 20 to 30% too narrow, by our tests."], "caution": "Some of these results are doubtful; see the notes after them.", "structure": {"origin_choice": 2, "cell": {"a": 5.909, "b": 11.049, "c": 11.28}, "sites": [["Ca", "8a", 0.125, 0.125, 0.125], ["N", "16g", 0.125, 0.125, 0.4994], ["N", "32h", 0.0261, 0.3065, 0.9986]], "relaxed_in": "r²SCAN", "starting_structure": "a calculated one from the Materials Project"}, "values": {"host_band_gap_eV": 4.77, "stable_charges": [0, -1], "further_charges_may_be_stable": true, "transition_levels": [{"charges": "0/-1", "above_valence_band_eV": 1.64, "below_conduction_band_eV": 3.13}]}, "ground_state": {"method": "r²SCAN", "program": "our DFT code", "energy_above_hull_meV_per_atom": 86, "magnetic_order": "none"}, "notes_on_the_results": {"notes": ["Charges from +1 to −1 were calculated, in a supercell of 56 atoms whose images lie 9.9 Å apart. There, at one mean-value k-point, away from Γ, VASP relaxed ten defect structures with PBEsol, and then, with r²SCAN, the best at each charge that the defect held. A relaxation stops, often at its first step in the second functional, once it is predicted to gain under 4 meV more in the first or 8 meV in the second, and that gain is counted. One that runs out of steps may have up to 50 meV left. The size correction (after Kumagai and Oba) uses a static permittivity of 5.1 to 9.6 by axis. Of two sites it is on the one that is lowest at a charge of −1, by 2.62 eV in PBEsol. Its other charges were started only there, and on another site its levels may differ.", "VASP then ran HSE06 on two of the defect's structures and on the perfect cell, with the atoms held. Those are the states that were stable in r²SCAN or might become so, and the hybrid hasn't tested any other charge. The valence-band top is the perfect cell's highest level, moved by r²SCAN's step from its k-point to the true top, and the gap of 4.8 eV is HSE06's by our DFT code.", "As the Fermi level rises through the gap, the defect's charge goes from 0 to −1. (0/−1) lies 1.64 eV above the valence-band top and 3.13 eV below the conduction-band bottom. No positive state was found to be stable in the gap (but no starting structure put a second hole into the first one's distortion).", "Counting from the valence-band top, the study from r²SCAN's energies, in the same gap, has (0/−1) at 2.38 eV. That study's energy at a charge of 0 isn't plain r²SCAN's, whose self-interaction tends to spread a carrier. The trapped hole's energy is taken from its orbital, as calculated in the same structure without that carrier.", "At a charge of −1, it has 2 N at 1.23 Å, where N had 2 N at 1.17 Å. At a charge of 0, with one unpaired electron and 74% of the atoms' spin on two N, it has 2 N at 1.22 Å, where N had 2 N at 1.17 Å.", "With self-interaction taken out, the study in r²SCAN traps a hole 2.38 eV from the valence-band top, at a charge of 0. Methods can differ by half an eV or more on such a carrier, even on one structure.", "HSE06 often makes so wide a gap too narrow, by a few tenths of an eV or, in the widest, by over 2 eV, so levels may lie further from one edge or both than is given, and one just inside the true gap may be missed.", "The remaining notes are on the crystal's structure and ground state.", "Learned potentials relaxed some other structures of this formula and put them higher, and DFT didn't calculate them, so one may still be lower."]}, "run_times": {"this_property": ["Our DFT code, r²SCAN single point (14 atoms, 45 k-points): 6 s on 4 vCPUs (Intel Xeon Platinum 8259CL).", "Our DFT code, HSE06 single point with band energies (14 atoms, 45 k-points, bands at 4 k-points): 38 s on 16 vCPUs (AMD EPYC).", "Our DFT code, r²SCAN single point with band energies (14 atoms, 5×5×5 k-mesh, bands at 4 k-points): 9 s on 4 vCPUs (AMD EPYC).", "Our DFT code, r²SCAN DFPT Γ-point phonons, permittivity and Born charges with their ground state (14 atoms, 45 k-points, further k-points of its own for the field's response): 15 s on 16 vCPUs (AMD EPYC).", "pydefect, finite-size charge corrections, 21 runs: 2 to 4 s each on 4 vCPUs (AMD EPYC), summing to 67 s.", "Its runs, timed or not, include those on the perfect crystal, and the semilocal search for the defect's structures."]}}